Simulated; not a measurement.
{"formula": "GaP", "space_group": "P6_3mc", "property": "point defect", "of": {"defect": "Sm on Ga's site"}, "method": {"name": "HSE06 supercell at one k-point, with the atoms held where r²SCAN left them after a search in PBEsol, and corrected for its size, with the 4f electrons of Sm held in the core, as many as Sm³⁺ has", "program": "VASP 6.6.1, with our DFT code for the band gap and the permittivities, and pydefect 0.10.1 for the correction", "known_error": "This sort of defect wasn't checked systematically, but donors' levels deeper than 0.1 eV were 0.3 eV from measured ones on average, and anion vacancies' 0.5 eV; any level at which the 4f shell of Sm gains or loses an electron is missing, and so is any charge that needs one."}, "notes": ["Charges from +2 to −4 were calculated, in a supercell of 48 atoms whose images lie 10.0 Å apart. There, at one mean-value k-point, away from Γ, VASP relaxed 28 defect structures with PBEsol, and then, with r²SCAN, the best at each charge that the defect held. A relaxation stops, often at its first step in the second functional, once it is predicted to gain under 4 meV more in the first or 8 meV in the second, and that gain is counted. One that runs out of steps may have up to 50 meV left. The size correction (after Kumagai and Oba) uses a static permittivity of 10.9 to 11.6 by axis.", "The 4f electrons of Sm are held in the core, so any band edge, level or trapping that they would bring is left out.", "An electron that might trap itself beside it wasn't sought. Only the nearest neighbours are listed, so longer bonds may be left out.", "The remaining notes are on the crystal's structure and ground state.", "The gap in r²SCAN is typically 20 to 30% too narrow, by our tests."], "structure": {"cell": {"a": 3.844, "c": 6.334}, "sites": [["Ga", "2b", "1/3", "2/3", 0], ["P", "2b", "1/3", "2/3", 0.3739]], "relaxed_in": "r²SCAN", "starting_structure": "a calculated one from the Open Quantum Materials Database"}, "values": {"host_band_gap_eV": 2.17, "stable_charges": [0], "transition_levels": []}, "ground_state": {"method": "r²SCAN", "program": "our DFT code", "energy_above_hull_meV_per_atom": 10, "magnetic_order": "none"}, "notes_on_the_results": {"notes": ["VASP then ran HSE06 on two of the defect's structures and on the perfect cell, with the atoms held. Those are the states that were stable in r²SCAN or might become so, and the hybrid hasn't tested any other charge. The valence-band top is the perfect cell's highest level, moved by r²SCAN's step from its k-point to the true top, and the gap of 2.2 eV is HSE06's by our DFT code.", "The defect is neutral at every Fermi level, with no level found in the gap. No positive state was found to be stable in the gap. No negative state was found to be stable in the gap (though the crossing (0/−1) lies only 0.27 eV inside the conduction band).", "Counting from the valence-band top, the study from r²SCAN's energies, in the same gap, has no level in the gap.", "At a charge of 0, it has 4 P at 2.66 to 2.84 Å, where Ga had 4 P at 2.36 Å, and lies 0.6 Å off the site.", "The remaining notes are on the crystal's structure and ground state.", "The crystal lies 10 meV per atom above another structure of this formula, a measured one (COD 9008846) in space group F-43m."]}, "run_times": {"this_property": ["Our DFT code, r²SCAN single point (4 atoms, 144 k-points): 5 s on 4 vCPUs (Intel Xeon Platinum 8375C).", "Our DFT code, HSE06 single point with band energies (4 atoms, 144 k-points, bands at 2 k-points): 13 s on 16 vCPUs (AMD EPYC).", "Our DFT code, r²SCAN single point with band energies (4 atoms, 320 k-points, bands at 4 k-points): 5 s on 4 vCPUs (AMD EPYC).", "Our DFT code, r²SCAN DFPT Γ-point phonons, permittivity and Born charges with their ground state (4 atoms, 245 k-points, 600-point k-mesh for the density and further k-points of its own for the field's response): 34 s on 4 vCPUs (AMD EPYC).", "pydefect, finite-size charge corrections, 31 runs: 2 to 3 s each on 4 vCPUs, summing to 73 s.", "Its runs, timed or not, include those on the perfect crystal, and the semilocal search for the defect's structures."]}}